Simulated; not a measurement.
{"material": "amorphous SiO₂/largely crystalline HfO₂ with an oxide layer of 50% Sc and 50% Ta, at 10.9×10¹⁴ cations/cm²", "family": "thinner and thicker dipole layers between amorphous silica and largely crystalline hafnia", "design": {"dopant": "Ta", "codopant": "Sc", "share": 50, "cations": 12}, "added_cations_1e14_per_cm2": {"Sc": 5.44, "Ta": 5.44}, "method": "Learned potentials made this structure. NEP89 quenched the two films, and PET-MAD relaxed them, and then, with every mass set to 25 u, melted the middle of the stack at 5000 K, held it at 3200 K for 4.5 ps, cooled it to 1400 K in 9 ps and then to 100 K, and relaxed it. r²SCAN at 500 eV (PAW, Γ point, dipole correction) then relaxed it for up to 12 steps, towards 0.12 eV/Å. Atoms tagged 0 stayed where the potentials put them, and those tagged 2 moved as one body. The undoped stacks' and crystalline oxides' values were calculated beforehand in the DFT code, with the same PAW files. A threshold shift is the vacuum step of a blank, which is the same stack with a layer of HfO₂, less this stack's. The blank's layer has as many cations as this one. What HSE06 adds to the blank is taken from a blank with eight. No cell was tested for whether bonds still join the silica to the hafnia.", "check_against_measurements": "At this dose the method failed its check. With La, Al and Y, mean shifts from the blank were 0.37 V off, where predicting no shift gives 0.29, though the three came out in the measured order. From the stack with no layer, which wasn't the check's zero, they were 0.20 V off. The measured values were interpolated or scaled from other doses, and the other elements and quantities are unchecked at this one. Measured with Sc alone, in other stacks: −0.05 V for a whole film of its oxide, with fixed charge taken out (Adachi et al., ECS Transactions 11(4), 157, 2007). Measured with Ta alone, in other stacks: about +0.1 V from a cap of unknown dose (Sato et al., VLSI Symposium 2008).", "limits": "There is no silicon channel, gate metal or fixed charge, and the layer was put at the interface by hand. The potentials have no explicit long-range electrostatics. PET-MAD's energies favour large dipoles more than r²SCAN's do, so it probably exaggerates differences between layers. The slab's free faces can set its gap. The melt's height is fixed by an assumed volume for each oxide, which the added thickness mostly repeats.", "note": "This is one small glass. Its step scatters from glass to glass by 0.6 to 1.2 V, depending on the layer, so only the mean of many is a prediction. A state's shares are as the DFT code divides it among the atoms, and another division would give other shares.", "zero_of_the_shifts": "The blank only adds HfO₂ to HfO₂, which should shift nothing, yet its vacuum step lies 0.41 ± 0.05 V from that of the stack with no layer, for an unknown cause. So the zero of these shifts is unsure by about that much, and those from the blank were mostly more negative than the measured ones. This layer's mean shift is negative from the blank and positive from the stack with no layer, so the calculation doesn't show which way it moves a threshold.", "threshold_shift_of_all_cells_V": {"mean": -0.111, "standard_error": 0.075, "cells": 128, "mean_from_the_stack_with_no_layer": 0.299}, "r2SCAN": {"vacuum_step_hafnia_less_silica_eV": 0.459, "slab_gap_eV": 2.793, "highest_filled_state_shares": {"Si": 0.0, "O": 0.96, "Hf": 0.04, "Ta": 0.0, "Sc": 0.0}, "lowest_empty_state_shares": {"Si": 0.01, "O": 0.35, "Hf": 0.07, "Ta": 0.5, "Sc": 0.07}, "threshold_shift_V": -2.311, "largest_force_left_eV_per_angstrom": 0.091, "dopants": {"Sc": {"effective_coordination_number": 4.78, "oxygen_bond_angstrom": 2.061, "share_of_its_oxygens_on_Si": 0.31, "share_of_its_oxygens_on_Hf": 0.45}, "Ta": {"effective_coordination_number": 5.02, "oxygen_bond_angstrom": 1.943, "share_of_its_oxygens_on_Si": 0.14, "share_of_its_oxygens_on_Hf": 0.54}}, "Si_O_Si_bridges": 43, "oxygens_on_one_Si": 10, "O_O_bonds": 0}, "structure_from_the_learned_potentials": {"cell_angstrom": [10.5, 10.5, 31.0], "elements": "Si O O O O O O Si O Si O O Si O Si Si O O O O O O O Si O Si Si Si O Si O O Si O Si O O O Si Si O O O O O O Si Si O O O O O O Si Si O O O O O Si Si O O O O Si O Si O Si Hf O O Hf O O Hf Hf Hf O O Hf O O Hf O O O O O O Hf Hf O O Hf O O O O O O O O Hf O O Hf O O Hf Hf O O Hf O O O O O O Hf O Hf O O O Hf O O O Hf Hf Hf Hf O O O O O Hf Hf Ta Sc O Sc O Ta O Sc Sc Ta O O O O O O O O O Sc Ta O O Ta O O O Ta O Sc O O O O O O", "tags": "111010101010111010011001010101100011111010010110000111001101001101000001211112221112221121212212111211121112221221221211222121111212212121212222111111111111111111111111111111111111", "positions_angstrom": [[7.582, 1.449, 11.249], [3.062, 9.404, 11.411], [8.169, 6.95, 15.194], [4.388, 4.452, 6.306], [1.549, 7.163, 11.288], [7.135, 4.186, 6.238], [0.588, 1.282, 12.282], [8.097, 5.47, 6.614], [4.974, 3.63, 11.327], [2.338, 1.19, 6.05], [6.546, 1.402, 10.018], [5.652, 2.505, 7.683], [5.56, 7.578, 9.866], [6.841, 6.603, 10.134], [6.488, 3.938, 11.835], [0.326, 8.301, 8.675], [7.475, 8.014, 12.657], [5.387, 7.601, 8.283], [7.51, 8.94, 7.217], [4.043, 0.037, 16.431], [2.975, 7.389, 14.305], [2.685, 3.723, 8.018], [7.8, 0.941, 7.807], [0.108, 2.285, 11.083], [9.202, 10.196, 5.661], [3.949, 2.393, 11.369], [0.176, 9.542, 5.993], [2.554, 5.853, 14.44], [9.549, 5.746, 5.913], [3.978, 10.21, 12.441], [9.744, 6.256, 12.051], [5.148, 8.707, 6.021], [6.307, 1.23, 8.455], [0.181, 9.492, 7.607], [2.669, 8.083, 10.552], [2.83, 2.578, 12.546], [9.872, 8.041, 9.957], [4.054, 7.233, 10.393], [7.297, 5.25, 9.338], [5.132, 10.328, 6.278], [7.114, 2.517, 12.356], [1.743, 5.409, 6.078], [5.978, 4.854, 8.52], [0.09, 3.805, 11.652], [0.517, 6.892, 7.885], [3.426, 2.087, 9.869], [10.493, 4.928, 12.785], [0.481, 6.482, 6.311], [0.49, 7.967, 5.525], [2.345, 2.781, 5.592], [3.814, 0.568, 5.732], [6.021, 8.974, 10.575], [1.865, 8.607, 9.248], [9.108, 1.691, 10.792], [2.765, 4.144, 6.448], [6.256, 7.944, 6.953], [7.52, 4.214, 10.556], [5.252, 9.346, 13.031], [8.501, 5.274, 8.189], [4.674, 1.01, 11.816], [6.557, 0.323, 5.615], [7.849, 10.387, 6.546], [6.606, 9.166, 12.078], [10.328, 8.841, 12.404], [1.267, 0.123, 5.42], [0.914, 2.35, 9.689], [5.297, 0.058, 7.903], [2.272, 2.344, 8.763], [1.971, 1.234, 7.634], [5.749, 4.013, 7.129], [7.004, 6.656, 6.334], [10.489, 7.61, 11.434], [9.95, 2.261, 25.144], [10.102, 8.549, 20.386], [7.564, 9.148, 19.864], [8.518, 5.556, 21.542], [0.371, 4.069, 18.218], [3.552, 4.01, 25.571], [2.11, 7.508, 24.049], [4.701, 5.758, 25.137], [3.103, 2.037, 20.798], [10.264, 2.099, 16.742], [3.293, 1.194, 18.698], [9.948, 5.76, 25.153], [5.95, 5.759, 23.552], [5.992, 0.508, 25.518], [0.04, 2.49, 21.477], [10.103, 0.333, 21.653], [8.8, 7.511, 25.58], [2.615, 2.291, 15.698], [8.804, 0.517, 25.579], [7.26, 0.437, 21.71], [8.801, 4.009, 25.574], [4.699, 9.256, 25.143], [8.632, 9.438, 21.557], [0.7, 9.254, 23.568], [1.247, 0.078, 17.368], [3.962, 3.919, 16.055], [7.292, 7.555, 17.665], [0.743, 4.012, 25.517], [3.772, 4.781, 14.285], [0.688, 0.277, 14.624], [4.928, 1.052, 21.071], [3.228, 9.257, 23.755], [8.058, 7.506, 21.986], [5.196, 6.637, 19.506], [9.923, 0.174, 16.174], [8.479, 2.262, 23.755], [0.744, 0.51, 25.518], [7.365, 7.51, 24.046], [2.284, 0.506, 21.883], [3.552, 7.508, 25.57], [9.951, 9.26, 25.155], [4.696, 4.78, 19.061], [8.478, 9.262, 23.768], [3.224, 5.759, 23.754], [9.034, 7.769, 18.807], [0.707, 2.259, 23.562], [5.02, 9.592, 18.564], [7.202, 4.133, 21.898], [0.698, 5.763, 23.566], [3.231, 2.257, 23.761], [5.993, 4.015, 25.518], [6.58, 2.582, 20.697], [3.553, 0.506, 25.574], [1.513, 5.647, 17.92], [9.988, 4.354, 21.732], [0.621, 3.082, 14.366], [3.274, 8.191, 17.076], [7.366, 0.511, 24.051], [2.082, 7.69, 21.911], [8.477, 5.762, 23.765], [5.992, 7.505, 25.514], [1.532, 2.313, 17.874], [7.363, 4.012, 24.046], [1.209, 9.402, 21.369], [4.699, 2.259, 25.15], [4.574, 3.462, 20.586], [5.953, 2.265, 23.567], [3.025, 3.757, 17.933], [0.742, 7.511, 25.527], [5.953, 9.255, 23.561], [2.114, 4.008, 24.045], [2.115, 0.507, 24.047], [2.909, 9.854, 17.989], [9.648, 10.426, 13.159], [1.145, 1.955, 19.79], [5.257, 7.412, 17.62], [4.876, 8.745, 21.155], [5.843, 10.033, 20.358], [3.162, 0.053, 13.796], [3.932, 8.887, 15.092], [8.624, 3.988, 18.632], [1.878, 1.724, 14.001], [4.868, 5.443, 17.095], [6.388, 1.22, 19.022], [8.846, 9.545, 14.804], [6.526, 5.065, 12.933], [8.694, 2.639, 20.144], [5.375, 2.543, 16.51], [2.1, 5.442, 15.992], [0.182, 7.041, 17.999], [1.959, 3.354, 21.75], [7.949, 6.287, 13.375], [9.371, 3.188, 15.268], [6.988, 0.054, 16.449], [8.759, 1.574, 14.694], [7.644, 8.508, 15.986], [5.736, 8.271, 15.718], [6.596, 3.952, 19.126], [2.435, 9.053, 19.674], [5.61, 0.864, 17.308], [2.787, 5.884, 19.422], [3.509, 7.41, 20.562], [8.667, 5.866, 19.551], [8.356, 3.941, 16.603], [9.147, 9.192, 17.29], [9.265, 4.623, 13.855], [7.609, 0.0, 12.044], [1.327, 5.494, 13.432]]}, "structure_after_r2SCAN": {"cell_angstrom": [10.5, 10.5, 31.0], "elements": "Si O O O O O O Si O Si O O Si O Si Si O O O O O O O Si O Si Si Si O Si O O Si O Si O O O Si Si O O O O O O Si Si O O O O O O Si Si O O O O O Si Si O O O O Si O Si O Si Hf O O Hf O O Hf Hf Hf O O Hf O O Hf O O O O O O Hf Hf O O Hf O O O O O O O O Hf O O Hf O O Hf Hf O O Hf O O O O O O Hf O Hf O O O Hf O O O Hf Hf Hf Hf O O O O O Hf Hf Ta Sc O Sc O Ta O Sc Sc Ta O O O O O O O O O Sc Ta O O Ta O O O Ta O Sc O O O O O O", "tags": "111010101010111010011001010101100011111010010110000111001101001101000001211112221112221121212212111211121112221221221211222121111212212121212222111111111111111111111111111111111111", "positions_angstrom": [[7.607, 1.462, 11.247], [3.095, 9.446, 11.39], [8.252, 6.974, 15.215], [4.388, 4.452, 6.306], [1.57, 7.211, 11.308], [7.135, 4.186, 6.238], [0.609, 1.329, 12.292], [8.097, 5.47, 6.614], [5.004, 3.637, 11.296], [2.338, 1.19, 6.05], [6.575, 1.406, 10.01], [5.652, 2.505, 7.683], [5.572, 7.592, 9.867], [6.845, 6.605, 10.121], [6.509, 3.945, 11.833], [0.326, 8.301, 8.675], [7.521, 8.014, 12.638], [5.387, 7.601, 8.283], [7.51, 8.94, 7.217], [4.125, 0.042, 16.432], [3.062, 7.404, 14.304], [2.685, 3.723, 8.018], [7.8, 0.941, 7.807], [0.127, 2.329, 11.098], [9.202, 10.196, 5.661], [3.98, 2.398, 11.349], [0.176, 9.542, 5.993], [2.63, 5.872, 14.454], [9.549, 5.746, 5.913], [4.022, 10.226, 12.434], [9.793, 6.286, 12.096], [5.148, 8.707, 6.021], [6.307, 1.23, 8.455], [0.181, 9.492, 7.607], [2.683, 8.118, 10.556], [2.878, 2.59, 12.529], [9.882, 8.026, 9.957], [4.066, 7.263, 10.395], [7.299, 5.251, 9.339], [5.132, 10.328, 6.278], [7.122, 2.522, 12.352], [1.743, 5.409, 6.078], [5.978, 4.854, 8.52], [0.128, 3.855, 11.65], [0.517, 6.892, 7.885], [3.443, 2.086, 9.849], [10.546, 4.946, 12.825], [0.481, 6.482, 6.311], [0.49, 7.967, 5.525], [2.345, 2.781, 5.592], [3.814, 0.568, 5.732], [6.068, 8.983, 10.555], [1.87, 8.611, 9.24], [9.125, 1.742, 10.792], [2.765, 4.144, 6.448], [6.256, 7.944, 6.953], [7.534, 4.216, 10.547], [5.301, 9.359, 13.002], [8.501, 5.274, 8.189], [4.714, 1.016, 11.784], [6.557, 0.323, 5.615], [7.849, 10.387, 6.546], [6.655, 9.171, 12.063], [10.328, 8.902, 12.37], [1.267, 0.123, 5.42], [0.924, 2.374, 9.691], [5.297, 0.058, 7.903], [2.272, 2.344, 8.763], [1.971, 1.234, 7.634], [5.749, 4.013, 7.129], [7.004, 6.656, 6.334], [10.505, 7.638, 11.45], [9.972, 2.32, 25.159], [10.168, 8.591, 20.414], [7.635, 9.208, 19.881], [8.592, 5.606, 21.585], [0.448, 4.081, 18.213], [3.574, 4.068, 25.585], [2.131, 7.567, 24.064], [4.722, 5.817, 25.152], [3.171, 2.076, 20.822], [10.356, 2.105, 16.732], [3.394, 1.212, 18.681], [9.97, 5.819, 25.167], [5.972, 5.818, 23.567], [6.014, 0.566, 25.533], [0.112, 2.523, 21.495], [10.166, 0.384, 21.651], [8.822, 7.57, 25.594], [2.702, 2.318, 15.668], [8.825, 0.576, 25.593], [7.309, 0.494, 21.725], [8.823, 4.068, 25.589], [4.72, 9.314, 25.157], [8.689, 9.497, 21.583], [0.721, 9.312, 23.582], [1.33, 0.086, 17.38], [4.055, 3.952, 16.07], [7.367, 7.597, 17.693], [0.765, 4.07, 25.532], [3.841, 4.794, 14.288], [0.753, 0.305, 14.623], [4.981, 1.079, 21.087], [3.249, 9.316, 23.77], [8.131, 7.561, 21.997], [5.262, 6.651, 19.517], [10.019, 0.176, 16.214], [8.501, 2.32, 23.77], [0.765, 0.569, 25.532], [7.387, 7.569, 24.06], [2.328, 0.557, 21.893], [3.573, 7.567, 25.584], [9.972, 9.318, 25.169], [4.782, 4.794, 19.073], [8.5, 9.321, 23.783], [3.246, 5.817, 23.768], [9.117, 7.789, 18.857], [0.728, 2.318, 23.576], [5.092, 9.608, 18.572], [7.262, 4.182, 21.896], [0.72, 5.822, 23.58], [3.252, 2.316, 23.775], [6.014, 4.074, 25.532], [6.647, 2.614, 20.734], [3.574, 0.565, 25.588], [1.583, 5.666, 17.939], [10.038, 4.37, 21.741], [0.683, 3.12, 14.357], [3.358, 8.21, 17.078], [7.388, 0.57, 24.065], [2.12, 7.728, 21.928], [8.499, 5.82, 23.779], [6.013, 7.564, 25.528], [1.612, 2.336, 17.892], [7.385, 4.07, 24.06], [1.269, 9.444, 21.392], [4.72, 2.317, 25.164], [4.643, 3.496, 20.604], [5.974, 2.324, 23.582], [3.107, 3.775, 17.933], [0.764, 7.569, 25.542], [5.974, 9.313, 23.575], [2.136, 4.067, 24.059], [2.137, 0.566, 24.061], [2.992, 9.862, 18.017], [9.687, 10.477, 13.199], [1.236, 1.99, 19.792], [5.333, 7.435, 17.653], [4.943, 8.758, 21.143], [5.906, 10.068, 20.379], [3.218, 0.073, 13.788], [4.016, 8.903, 15.112], [8.685, 4.022, 18.669], [1.942, 1.749, 14.014], [4.962, 5.465, 17.104], [6.441, 1.247, 19.032], [8.946, 9.559, 14.838], [6.567, 5.077, 12.922], [8.749, 2.648, 20.142], [5.446, 2.558, 16.521], [2.196, 5.465, 16.006], [0.252, 7.05, 18.027], [2.021, 3.395, 21.75], [7.991, 6.296, 13.414], [9.437, 3.188, 15.293], [7.068, 0.062, 16.476], [8.808, 1.598, 14.673], [7.722, 8.532, 16.022], [5.824, 8.287, 15.716], [6.668, 3.972, 19.134], [2.511, 9.075, 19.696], [5.674, 0.878, 17.324], [2.86, 5.914, 19.425], [3.563, 7.403, 20.622], [8.733, 5.901, 19.584], [8.43, 3.949, 16.621], [9.248, 9.198, 17.316], [9.309, 4.643, 13.874], [7.644, 0.013, 12.034], [1.383, 5.523, 13.46]]}, "run_times": ["melt and quench of 2 cells with the learned potential PET-MAD, 64 runs (180 atoms): 2,666 to 7,675 s each on 4 vCPUs (AMD EPYC, Intel Xeon).", "r²SCAN relaxation, 128 runs (180 atoms): 144 to 955 s each on 16 vCPUs (AMD EPYC, Intel Xeon).", "HSE06 single point, 4 runs (180 atoms): 532 to 933 s each on 16 vCPUs (AMD EPYC)."]}